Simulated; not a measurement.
{"formula": "GaAsO4", "space_group": "P3_121", "property": "electric field gradients and quadrupole couplings", "method": {"name": "r²SCAN", "program": "dft", "known_error": "In our tests on 74 crystals, 83 quadrupole couplings of various elements lay typically 10% from the measured ones, and within 25% four times in five, though small ones can be far off."}, "notes": ["The gradients are for atoms at rest. Vzz is the tensor's principal value of largest size. A coupling is the size of eQVzz/h, for the isotope's tabulated quadrupole moment Q (Stone, IAEA, INDC(NDS)-0833, 2021). A site's number counts its element's sites in the structure's order.", "The remaining notes are on the crystal's structure and ground state.", "The gap in r²SCAN is typically 20 to 30% too narrow, by our tests."], "caution": "Some of these results are doubtful; see the notes after them.", "values": {"sites": {"Ga": {"Vzz_1e21_V_per_m2": -2.13, "asymmetry": 0.84, "isotope": "69Ga", "quadrupole_coupling_size_MHz": 8.83, "highest_NQR_line_MHz": 4.91}, "As": {"Vzz_1e21_V_per_m2": -1.08, "asymmetry": 0.7, "Vzz_axis": "at 45° to its shortest bond (to O)", "isotope": "75As", "quadrupole_coupling_size_MHz": 8.09, "highest_NQR_line_MHz": 4.37}, "O1": {"Vzz_1e21_V_per_m2": 13.9, "asymmetry": 0.48, "isotope": "17O", "quadrupole_coupling_size_MHz": 8.59, "highest_NQR_line_MHz": 2.47}, "O2": {"Vzz_1e21_V_per_m2": 13.9, "asymmetry": 0.43, "isotope": "17O", "quadrupole_coupling_size_MHz": 8.59, "highest_NQR_line_MHz": 2.49}}}, "structure": {"cell": {"a": 4.999, "c": 11.441}, "sites": [["Ga", "3a", 0.4511, 0, "1/3"], ["As", "3b", 0.4492, 0, "5/6"], ["O", "6c", 0.0801, 0.6826, 0.2835], ["O", "6c", 0.1015, 0.7044, 0.7949]], "relaxed_in": "r²SCAN", "starting_structure": "a measured one from the Crystallography Open Database"}, "ground_state": {"method": "r²SCAN", "program": "dft", "energy_above_hull_meV_per_atom": 0, "magnetic_order": "none"}, "notes_on_the_results": {"notes": ["By Löwdin's projections, As's p orbital along the axis of Vzz holds 0.64 electrons, and the two across it 0.65 each on average. These counts move charge from anions to cations, so they compare only between sites with like neighbours, and to about 0.03 electron. So small an imbalance says little about the gradient.", "Where the asymmetry is near 1, Vzz's sign and axis say little."]}, "run_times": {"this_property": ["r²SCAN single point with electric field gradients (18 atoms, 243 k-points): 11 s on 4 vCPUs (AMD EPYC).", "r²SCAN single point (18 atoms, 243 k-points): 39 s on 4 vCPUs (AMD EPYC).", "Together these used 3.3 vCPU-minutes."]}}